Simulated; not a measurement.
{"formula": "NbVCu2Ge4", "space_group": "P4mm", "property": "electric field gradients and quadrupole couplings", "method": {"name": "r²SCAN", "program": "dft", "known_error": "In our tests on 74 crystals, none a known magnet or with a U, 83 quadrupole couplings lay typically 10% from the measured ones, but small ones can be far off, and in four salts with nearly degenerate d orbitals Fe's Mössbauer splittings were mostly 1.6 to 3 times too large."}, "notes": ["The gradients are for atoms at rest. Vzz is the tensor's principal value of largest size. A coupling is the size of eQVzz/h, for the isotope's tabulated quadrupole moment Q (Stone, IAEA, INDC(NDS)-0833, 2021). A site's number counts its element's sites in the structure's order.", "The gradients are those of the magnetic state, whose order, uneven filling of the orbitals or slight distortion can give a site a gradient or an asymmetry that the structure's symmetry forbids. Where it makes a site's atoms differ, the largest is given. An NQR line leaves out the hyperfine field of that order, which would split it."], "caution": "Some of these results are doubtful; see the notes after them.", "values": {"sites": {"Nb": {"Vzz_1e21_V_per_m2": -2.25, "asymmetry": 0.0, "isotope": "93Nb", "quadrupole_coupling_size_MHz": 17.4, "highest_NQR_line_MHz": 2.91}, "V": {"Vzz_1e21_V_per_m2": -2.54, "asymmetry": 0.0, "isotope": "51V", "quadrupole_coupling_size_MHz": 3.2, "highest_NQR_line_MHz": 0.685}, "Cu": {"Vzz_1e21_V_per_m2": 2.1, "asymmetry": 0.05, "Vzz_axis": "along c", "isotope": "63Cu", "quadrupole_coupling_size_MHz": 11.2, "highest_NQR_line_MHz": 5.58}, "Ge1": {"Vzz_1e21_V_per_m2": 8.79, "asymmetry": 0.0, "isotope": "73Ge", "quadrupole_coupling_size_MHz": 41.6, "highest_NQR_line_MHz": 6.94}, "Ge2": {"Vzz_1e21_V_per_m2": 9.72, "asymmetry": 0.0, "isotope": "73Ge", "quadrupole_coupling_size_MHz": 46.1, "highest_NQR_line_MHz": 7.68}, "Ge3": {"Vzz_1e21_V_per_m2": -8.89, "asymmetry": 0.02, "isotope": "73Ge", "quadrupole_coupling_size_MHz": 42.1, "highest_NQR_line_MHz": 7.02}}}, "structure": {"cell": {"a": 3.637, "c": 8.797}, "sites": [["Nb", "1a", 0, 0, 0], ["V", "1b", 0.5, 0.5, 0.4516], ["Cu", "2c", 0.5, 0, 0.7178], ["Ge", "1a", 0, 0, 0.5315], ["Ge", "1b", 0.5, 0.5, 0.9064], ["Ge", "2c", 0.5, 0, 0.233]], "relaxed_in": "r²SCAN", "starting_structure": "a calculated one from the Open Quantum Materials Database"}, "ground_state": {"method": "r²SCAN", "program": "dft", "energy_above_hull_meV_per_atom": 36, "magnetic_order": "antiferromagnetic", "kind_of_order_is_decided_in_this_method": false}, "notes_on_the_results": {"notes": ["By Löwdin's projections, Cu's d orbitals hold 9.71 electrons, and dxy + dx²−y² − (dxz + dyz)/2 − dz² is +0.03, with z along the axis of Vzz. These counts move charge from anions to cations, so they compare only between sites with like neighbours, and to about 0.03 electron. A positive imbalance makes Vzz more positive, but uneven p orbitals, which aren't counted, often outweigh it.", "At Nb, V, Ge1, Ge2 and Ge3, a coarser mesh of k-points may change the gradient by up to a quarter, or by 0.04 × 10²¹ V/m² where it is small.", "The remaining notes are on the crystal's structure and ground state.", "The magnetic order is undecided, since the lowest states are too close to rank with confidence. DFT often gives a metal weak moments that the real one lacks, so this one's may not be real."]}, "run_times": {"this_property": ["r²SCAN single point with electric field gradients, 2 runs (16 atoms, spin-polarised): 2.2 min (392 k-points) and 2.3 min (800 k-points) on 16 vCPUs (AMD EPYC).", "r²SCAN single point (16 atoms, 392 k-points, spin-polarised): 2.4 min on 16 vCPUs (AMD EPYC).", "Together these used 1.8 vCPU-hours."]}}